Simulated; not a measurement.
{"formula": "Zr2Ni3Al5", "space_group": "Cmc2_1", "property": "relaxed structure and formation energy", "method": {"name": "r²SCAN", "program": "dft", "known_error": "On alloys and other crystals with few anions or none in our tests, it missed measured formation enthalpies by 0.05 eV per atom and volumes by 1.5% on average. Its competing phases and elements may have used any of our builds. Put on one zero, their energies agreed within 0.13 meV per atom in nine of ten, but about one magnetic run in fifty ended in another state."}, "notes": ["A learned potential took the relaxation's first steps, and DFT finished it. No distortion of lower symmetry was looked for, except any that an order of spins or orbitals brings, so the crystal may be unstable against one.", "The hull is built from a list of measured and predicted phases of these elements, in the same method. Most of those were relaxed by a learned potential and then loosely by DFT, which in a few left the potential's cell as it was.", "In our tests the cohesive energies of 22 transition metals missed by 0.4 eV per atom on average, and a compound carries its elements' errors in proportion.", "The states at the Fermi level are averaged over about 0.1 eV.", "A label such as Zr1 counts that element's sites, in the structure's order.", "The formation energy is relative to ω-Zr (lower in r²SCAN than its usual form), ferromagnetic fcc Ni and fcc Al.", "Our list of phases has no other structure of this formula, so none was compared."], "values": {"formation_energy_eV_per_atom": -0.639, "energy_above_hull_meV_per_atom": 42, "cohesive_energy_eV_per_atom": 4.97, "band_gap_eV": 0.0, "states_at_fermi_level_per_eV_per_atom": 0.4, "unenhanced_sommerfeld_coefficient_mJ_per_K2_per_mol_of_atoms": 0.94, "density_g_per_cm3": 5.43, "volume_Å3_per_atom": 15.1, "magnetic_order": "none", "dimensions_of_bonding": 3, "is_polar": true, "nearest_neighbours_Å": {"Ni–Al": 2.39, "Zr–Ni": 2.59}, "neighbours": {"Zr1": "5 Ni (1 at 2.59, 2 at 2.73 and 2 at 2.96 Å), 8 Al at 2.89 to 3.17 Å and 2 Zr at 3.34 Å", "Zr2": "7 Ni at 2.86 to 3.49 Å and 11 Al at 2.87 to 3.51 Å", "Ni1": "6 Al (3 at 2.44, 1 at 2.45 and 2 at 2.66 Å) and 3 Zr (1 at 2.59 and 2 at 2.86 Å)", "Ni2": "7 Al at 2.39 to 2.44 Å and 2 Zr at 3.12 Å", "Ni3": "5 Al (2 at 2.39, 2 at 2.48 and 1 at 2.50 Å) and 4 Zr (2 at 2.73 and 2 at 2.96 Å)", "Al1": "3 Ni (2 at 2.39 and 1 at 2.45 Å), 5 Al (1 at 2.83, 2 at 2.96 and 2 at 3.06 Å) and 4 Zr (2 at 2.91, 1 at 2.92 and 1 at 2.96 Å)", "Al2": "4 Ni (1 at 2.43 and 3 at 2.44 Å), 5 Al (1 at 2.60, 2 at 2.82 and 2 at 3.01 Å) and 3 Zr (2 at 2.90 and 1 at 3.10 Å)", "Al3": "3 Ni (1 at 2.39 and 2 at 2.40 Å), 4 Al (1 at 2.60, 2 at 2.82 and 1 at 2.83 Å) and 3 Zr (2 at 2.87 and 1 at 3.04 Å)", "Al4": "4 Ni (1 at 2.41, 1 at 2.48 and 2 at 2.66 Å), 7 Al at 2.79 to 3.25 Å and 4 Zr (2 at 3.17, 1 at 3.23 and 1 at 3.51 Å)", "Al5": "4 Ni (2 at 2.44, 1 at 2.48 and 1 at 2.50 Å), 3 Al (1 at 2.79 and 2 at 2.96 Å) and 5 Zr (2 at 2.89, 1 at 2.95 and 2 at 3.01 Å)"}, "shortest_distances_of_other_pairs_Å": {"Ni–Ni": 3.88}, "lowest_mixture_of_other_formulas": [{"formula": "Zr6Ni7Al16", "space_group": "Fm-3m", "share_of_atoms": 0.644, "formation_energy_eV_per_atom": -0.683, "structure_is_from": "the Materials Project"}, {"formula": "ZrNiAl", "space_group": "P-62m", "share_of_atoms": 0.2, "formation_energy_eV_per_atom": -0.677, "structure_is_from": "the Materials Project"}, {"formula": "NiAl", "space_group": "Pm-3m", "share_of_atoms": 0.156, "formation_energy_eV_per_atom": -0.676, "structure_is_from": "the Materials Project"}], "energy_above_that_mixture_meV_per_atom": 42}, "structure": {"cell": {"a": 4.007, "b": 23.742, "c": 6.35}, "sites": [["Zr", "4a", 0, 0.0221, 0], ["Zr", "4a", 0, 0.3271, 0.0381], ["Ni", "4a", 0, 0.1081, 0.7481], ["Ni", "4a", 0, 0.2737, 0.5499], ["Ni", "4a", 0, 0.4525, 0.7772], ["Al", "4a", 0, 0.0974, 0.3643], ["Al", "4a", 0, 0.2077, 0.8415], ["Al", "4a", 0, 0.2126, 0.251], ["Al", "4a", 0, 0.3748, 0.5153], ["Al", "4a", 0, 0.4466, 0.1667]], "relaxed_in": "r²SCAN", "before_relaxation": {"source": "a calculated one from the Alexandria database", "space_group": "Cmc2_1", "cell": {"a": 4.047, "b": 23.885, "c": 6.377}, "sites": [["Zr", "4a", 0, 0.0217, 0], ["Zr", "4a", 0, 0.3273, 0.0377], ["Ni", "4a", 0, 0.1082, 0.748], ["Ni", "4a", 0, 0.2742, 0.5495], ["Ni", "4a", 0, 0.4524, 0.7785], ["Al", "4a", 0, 0.0978, 0.3621], ["Al", "4a", 0, 0.2079, 0.84], ["Al", "4a", 0, 0.2124, 0.2509], ["Al", "4a", 0, 0.3753, 0.515], ["Al", "4a", 0, 0.4469, 0.1684]]}}, "notes_on_the_results": {"notes": ["The relaxed crystal is itself among the listed phases, one from Alexandria.", "No lower state came from starting with parallel or opposed spins."]}, "run_times": {"relaxation_and_ground_state": ["The learned potential PET-OMat, first guess at the structure, which DFT may not use (20 atoms): 9 s on 4 vCPUs (AMD EPYC).", "r²SCAN single point, 2 runs (20 atoms): 23 s (120 k-points, light settings) and 28 s (36 k-points, spin-polarised) on 4 vCPUs (AMD EPYC).", "r²SCAN single point, 10 runs: from 12 s (20 atoms, 192 k-points, light settings) to 1.8 min (40 atoms, 96 k-points, spin-polarised, light settings) on 16 vCPUs (AMD EPYC), summing to 5.2 min.", "r²SCAN relaxation (20 atoms, 120 k-points, 5 steps): 19 s on 16 vCPUs (AMD EPYC).", "r²SCAN single point with band energies (20 atoms, 144 k-points, bands at 186 k-points): 40 s on 16 vCPUs (AMD EPYC).", "Together these used 1.7 vCPU-hours."]}}